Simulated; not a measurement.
{"material": "Mo₃Ge on Cd₂SeTe(110)", "family": "metallic compounds on III–V and II–VI semiconductors", "design": {"semiconductor": "Cd2SeTe", "face": "(110)", "contact": "Mo3Ge"}, "name": "Mo₃Ge on Cd₂SeTe(110)", "semiconductor": "Cd2SeTe", "semiconductor_face": "(110)", "contact": "Mo3Ge", "contact_structure": "A15", "contact_space_group": "Pm-3n", "spin": "none, so any magnetic order is left out", "terminating_element": null, "segregated_element": null, "method": "Periodic cells of alternating semiconductor and contact, each with two interfaces and its own orientation of the contact, which takes the strain. The learned potential PET-MAD chose each cell's endings and arrangement. Our DFT code then relaxed all but the semiconductor's middle in r²SCAN (PAW, 480 eV). A barrier joins r²SCAN's Fermi level to the bulk's HSE06 band edges through the electrostatic potential in that middle, with spin–orbit coupling in the valence edge. It and the interface energy are means of the cell's two interfaces. The interface energy is against the bulk semiconductor and the strained contact, whose strain energy is the learned potential's, at the chemical potentials given, which are in the middle of any range that is left free, and against the pure element for any added atoms. That with no reservoir has each cell at the potentials that favour it least, of those that the two crystals allow with the difference between the two mixed elements held as given. A relaxation has settled once its forces are under 0.12 eV/Å and the next step promises under 0.03 eV, or once they are under 0.35 eV/Å and two steps have gained under 0.03 eV.", "check_against_measurements": {"summary": "This method failed its comparison with measurements on such contacts. Against 47 published barriers of cleanly laid contacts on III–V crystals, nearly all pure metals and two on an antimony-covered face, it was 0.30 eV off (root mean square), and 0.19 eV too low on average. The difference between two contacts on one crystal was 0.22 eV off, which is worse than the 0.17 eV of predicting none, though the difference between two semiconductors under one metal did beat that. These compounds, the ordered alloys and interface energies are unchecked. So these values are this method's, and aren't known to be a real contact's.", "properties": {}}, "notes": ["with one cell, the barrier is that of the arrangement found, and another search could give a different one", "every interface is clean and at 0 K; the search lets the outer 3 to 4 Å of each crystal mix, which for a reactive metal can take up most or all of the contact, as that may be only 11 Å thick", "the search is short and can miss the lowest arrangement, and the barriers have no image lowering or band bending", "the k-mesh is shifted to leave out the zone's centre, so states at a band's very edge aren't sampled; a negative barrier means that the Fermi level lies in the band, and its size is rough", "VASP supplied the band edges' small steps from the k-mesh to the true extrema, and the spin–orbit shift", "the two mixed elements' chemical potentials differ as the energies of formation of CdSe and CdTe do, or as nearly as the contact allows", "Cd₂SeTe is an ordered crystal, which stands for the alloy with equal parts", "a parent compound's calculated gap is 0.2 to 0.4 eV too narrow, so this crystal's is probably narrower than the real alloy's", "the comparison with measurements above has no II–VI crystal; in a separate one, electron barriers on ZnS, ZnTe and CdTe were nearly 0.4 eV too low"], "caution": "Some of these results are doubtful; see the notes after them.", "electron_barrier_eV": -0.12, "hole_barrier_eV": 1.21, "hse06_band_gap_eV": 1.1, "interface_energy_J_per_m2": 1.58, "interface_energy_with_no_reservoir_J_per_m2": 1.83, "values_are": "means over the cells", "cells_without_a_result": 0, "barrier_standard_error_eV": 0.14, "barrier_standard_error_is": "from the 0.14 eV by which such a contact's cells usually scatter", "chemical_potentials_against_the_elements_eV": {"Cd": -0.55, "Se": -0.95, "Te": -0.55, "Mo": -0.11, "Ge": -0.32}, "cells": [{"contact_face": "(110)", "contact_strains_percent": [5.3, 4.7], "area_angstrom2": 113.9, "formula": "Cd52Ge30Mo72Se27Te28", "electron_barrier_eV": -0.12, "hole_barrier_eV": 1.21, "interface_energy_J_per_m2": 1.58, "k_mesh": [4, 2, 1], "largest_force_eV_per_angstrom": 0.089, "relaxation_settled": true, "thickest_mixed_layer_angstrom": 0.0, "contact_atoms": 102, "contact_atoms_over_3.6_angstrom_from_the_semiconductors": 75, "structure_from_the_learned_potential": {"lattice_angstrom": [[9.002, 0.0, 0.0], [0.0, 12.648, 0.0], [-1.43, 2.109, 44.846]], "species": ["Mo", "Mo", "Mo", "Mo", "Mo", "Mo", "Mo", "Mo", "Mo", "Mo", "Mo", "Mo", "Mo", "Mo", "Mo", "Mo", "Mo", "Mo", "Ge", "Ge", "Ge", "Ge", "Ge", "Ge", "Se", "Se", "Cd", "Cd", "Te", "Te", "Te", "Te", "Cd", "Cd", "Cd", "Cd", "Se", "Se", "Cd", "Se", "Se", "Cd", "Te", "Te", "Te", "Te", "Cd", "Cd", "Cd", "Cd", "Se", "Cd", "Se", "Cd", "Se", "Cd", "Se", "Cd", "Cd", "Te", "Cd", "Te", "Cd", "Te", "Cd", "Te", "Se", "Cd", "Se", "Cd", "Se", "Cd", "Se", "Cd", "Cd", "Te", "Cd", "Te", "Cd", "Te", "Cd", "Te", "Se", "Cd", "Se", "Cd", "Se", "Cd", "Se", "Cd", "Cd", "Te", "Cd", "Te", "Cd", "Te", "Cd", "Te", "Se", "Cd", "Se", "Cd", "Se", "Cd", "Se", "Cd", "Cd", "Cd", "Cd", "Cd", "Te", "Te", "Te", "Te", "Se", "Cd", "Se", "Cd", "Se", "Cd", "Se", "Cd", "Cd", "Te", "Cd", "Te", "Te", "Te", "Cd", "Cd", "Se", "Ge", "Ge", "Ge", "Ge", "Ge", "Ge", "Mo", "Mo", "Mo", "Mo", "Mo", "Mo", "Mo", "Mo", "Mo", "Mo", "Mo", "Mo", "Mo", "Mo", "Mo", "Mo", "Mo", "Mo", "Ge", "Ge", "Ge", "Ge", "Ge", "Ge", "Mo", "Mo", "Mo", "Mo", "Mo", "Mo", "Mo", "Mo", "Mo", "Mo", "Mo", "Mo", "Mo", "Mo", "Mo", "Mo", "Mo", "Mo", "Ge", "Ge", "Ge", "Ge", "Ge", "Ge", "Mo", "Mo", "Mo", "Mo", "Mo", "Mo", "Mo", "Mo", "Mo", "Mo", "Mo", "Mo", "Mo", "Mo", "Mo", "Mo", "Mo", "Mo", "Ge", "Ge", "Ge", "Ge", "Ge", "Ge"], "cartesian_positions_angstrom": [[1.09, 7.693, -18.291], [7.127, 11.918, -18.259], [7.284, 8.881, -18.296], [4.377, 0.516, -18.258], [1.316, 4.693, -18.236], [4.14, 3.526, -18.207], [5.7, 6.172, -17.503], [4.206, 8.309, -17.46], [8.821, 2.117, -17.449], [7.202, 4.127, -17.424], [2.793, 10.417, -17.351], [1.288, 12.651, -17.309], [8.57, 6.657, -16.627], [2.823, 5.716, -16.584], [8.844, 9.856, -16.497], [5.743, 10.722, -16.515], [5.953, 1.821, -16.458], [2.51, 2.472, -16.429], [7.914, 0.144, -15.995], [6.388, 8.169, -15.906], [1.966, 8.198, -15.908], [3.904, 12.6, -15.866], [0.48, 4.203, -15.842], [4.915, 4.18, -15.822], [1.596, 11.184, -15.198], [7.378, 10.814, -14.55], [4.48, 5.695, -13.655], [0.122, 5.664, -13.616], [2.216, 1.978, -13.593], [6.559, 1.899, -13.595], [6.799, 7.394, -13.387], [2.314, 7.597, -13.351], [4.356, 0.162, -13.165], [8.922, 0.443, -13.074], [6.842, 9.583, -11.432], [2.267, 9.66, -11.298], [4.554, 11.033, -11.267], [0.037, 11.141, -11.252], [6.628, 3.396, -11.174], [8.938, 4.727, -11.152], [4.417, 4.818, -11.125], [2.213, 3.358, -11.13], [6.753, 7.986, -9.074], [2.22, 7.963, -9.039], [6.764, 1.562, -9.047], [2.274, 1.533, -9.013], [4.54, 12.501, -8.969], [8.975, 6.27, -8.934], [0.013, 12.52, -8.923], [4.497, 6.324, -8.9], [8.992, 11.047, -6.723], [6.745, 9.578, -6.744], [8.999, 4.732, -6.756], [6.747, 3.245, -6.761], [4.498, 11.048, -6.74], [2.244, 9.588, -6.735], [4.502, 4.743, -6.752], [2.256, 3.254, -6.755], [9.002, 12.537, -4.5], [6.751, 7.905, -4.5], [9.002, 6.213, -4.5], [6.751, 1.58, -4.5], [4.501, 12.537, -4.5], [2.25, 7.905, -4.5], [4.501, 6.213, -4.5], [2.25, 1.58, -4.5], [9.002, 11.068, -2.25], [6.751, 9.598, -2.25], [9.002, 4.744, -2.25], [6.751, 3.273, -2.25], [4.501, 11.068, -2.25], [2.25, 9.598, -2.25], [4.501, 4.744, -2.25], [2.25, 3.273, -2.25], [9.002, 12.537, 0.0], [6.751, 7.905, 0.0], [9.002, 6.213, 0.0], [6.751, 1.58, 0.0], [4.501, 12.537, 0.0], [2.25, 7.905, 0.0], [4.501, 6.213, 0.0], [2.25, 1.58, 0.0], [9.002, 11.068, 2.25], [6.751, 9.598, 2.25], [9.002, 4.744, 2.25], [6.751, 3.273, 2.25], [4.501, 11.068, 2.25], [2.25, 9.598, 2.25], [4.501, 4.744, 2.25], [2.25, 3.273, 2.25], [9.002, 12.537, 4.5], [6.751, 7.905, 4.5], [9.002, 6.213, 4.5], [6.751, 1.58, 4.5], [4.501, 12.537, 4.5], [2.25, 7.905, 4.5], [4.501, 6.213, 4.5], [2.25, 1.58, 4.5], [9.0, 11.044, 6.744], [6.746, 9.563, 6.767], [8.994, 4.753, 6.756], [6.76, 3.277, 6.728], [4.496, 11.056, 6.747], [2.252, 9.562, 6.766], [4.495, 4.719, 6.729], [2.229, 3.27, 6.736], [4.486, 12.625, 8.903], [8.993, 12.574, 8.926], [4.529, 6.174, 8.953], [8.991, 6.203, 9.003], [2.268, 7.85, 9.026], [6.757, 1.626, 9.013], [6.745, 7.894, 9.055], [2.219, 1.636, 9.033], [8.98, 11.038, 11.134], [2.271, 9.678, 11.152], [4.456, 11.167, 11.153], [6.661, 9.731, 11.192], [4.541, 4.669, 11.223], [2.223, 3.343, 11.289], [8.988, 4.796, 11.333], [6.822, 3.221, 11.335], [4.348, 6.449, 13.114], [2.398, 1.268, 13.319], [8.866, 6.583, 13.326], [6.938, 1.14, 13.349], [6.544, 8.165, 13.543], [2.185, 8.217, 13.545], [0.222, 11.986, 13.586], [4.634, 12.106, 13.675], [1.625, 4.793, 15.122], [5.009, 10.469, 15.769], [0.535, 10.481, 15.786], [3.92, 6.288, 15.803], [7.926, 6.135, 15.834], [6.54, 2.06, 15.854], [2.054, 1.878, 15.864], [2.552, 8.737, 16.346], [6.045, 8.096, 16.396], [2.932, 12.046, 16.505], [8.89, 3.532, 16.503], [5.783, 4.509, 16.526], [8.629, 0.34, 16.548], [1.355, 6.282, 17.258], [2.877, 4.077, 17.29], [8.82, 8.323, 17.331], [7.282, 10.435, 17.355], [4.309, 1.988, 17.382], [5.809, 12.524, 17.398], [4.202, 9.848, 18.125], [1.385, 11.018, 18.151], [1.17, 1.365, 18.224], [4.431, 6.853, 18.194], [7.201, 5.604, 18.226], [7.37, 2.552, 18.273], [3.547, 12.539, 19.018], [6.57, 8.32, 19.005], [0.601, 4.129, 18.947], [8.037, 12.507, 19.057], [2.076, 8.325, 18.975], [5.024, 4.11, 19.025], [5.787, 10.956, 19.825], [8.829, 6.741, 19.82], [2.805, 2.51, 19.854], [5.783, 1.456, 19.863], [8.784, 9.87, 19.823], [2.786, 5.681, 19.78], [4.3, 8.325, 20.695], [7.305, 4.097, 20.719], [1.289, 12.528, 20.722], [2.794, 10.419, 20.702], [5.802, 6.206, 20.708], [8.797, 1.994, 20.73], [7.277, 11.994, 21.562], [1.292, 7.777, 21.512], [4.276, 3.55, 21.541], [4.288, 0.418, 21.556], [7.311, 8.837, 21.528], [1.308, 4.623, 21.521], [0.541, 10.42, 22.376], [3.542, 6.2, 22.353], [6.555, 1.994, 22.412], [5.049, 10.428, 22.381], [8.057, 6.208, 22.378], [2.039, 1.983, 22.426], [2.797, 8.848, 23.213], [5.809, 4.627, 23.243], [8.796, 0.404, 23.272], [2.776, 11.984, 23.244], [5.767, 7.774, 23.215], [8.798, 3.572, 23.251], [1.3, 6.206, 24.055], [4.306, 2.001, 24.072], [7.293, 10.426, 24.062], [8.794, 8.309, 24.046], [2.81, 4.11, 24.068], [5.801, 12.526, 24.085], [4.289, 9.892, 24.915], [7.291, 5.659, 24.929], [1.289, 1.457, 25.005], [1.293, 10.944, 24.929], [4.286, 6.727, 24.921], [7.33, 2.526, 24.958], [6.527, 8.295, 25.717], [0.616, 4.098, 25.778], [3.518, 12.543, 25.76], [2.034, 8.325, 25.741], [5.09, 4.101, 25.784], [8.084, 12.573, 25.864]]}, "structure_relaxed_in_r2scan": {"lattice_angstrom": [[9.002, 0.0, 0.0], [0.0, 12.648, 0.0], [-1.435, 2.123, 44.844]], "species": ["Mo", "Mo", "Mo", "Mo", "Mo", "Mo", "Mo", "Mo", "Mo", "Mo", "Mo", "Mo", "Mo", "Mo", "Mo", "Mo", "Mo", "Mo", "Ge", "Ge", "Ge", "Ge", "Ge", "Ge", "Se", "Se", "Cd", "Cd", "Te", "Te", "Te", "Te", "Cd", "Cd", "Cd", "Cd", "Se", "Se", "Cd", "Se", "Se", "Cd", "Te", "Te", "Te", "Te", "Cd", "Cd", "Cd", "Cd", "Se", "Cd", "Se", "Cd", "Se", "Cd", "Se", "Cd", "Cd", "Te", "Cd", "Te", "Cd", "Te", "Cd", "Te", "Se", "Cd", "Se", "Cd", "Se", "Cd", "Se", "Cd", "Cd", "Te", "Cd", "Te", "Cd", "Te", "Cd", "Te", "Se", "Cd", "Se", "Cd", "Se", "Cd", "Se", "Cd", "Cd", "Te", "Cd", "Te", "Cd", "Te", "Cd", "Te", "Se", "Cd", "Se", "Cd", "Se", "Cd", "Se", "Cd", "Cd", "Cd", "Cd", "Cd", "Te", "Te", "Te", "Te", "Se", "Cd", "Se", "Cd", "Se", "Cd", "Se", "Cd", "Cd", "Te", "Cd", "Te", "Te", "Te", "Cd", "Cd", "Se", "Ge", "Ge", "Ge", "Ge", "Ge", "Ge", "Mo", "Mo", "Mo", "Mo", "Mo", "Mo", "Mo", "Mo", "Mo", "Mo", "Mo", "Mo", "Mo", "Mo", "Mo", "Mo", "Mo", "Mo", "Ge", "Ge", "Ge", "Ge", "Ge", "Ge", "Mo", "Mo", "Mo", "Mo", "Mo", "Mo", "Mo", "Mo", "Mo", "Mo", "Mo", "Mo", "Mo", "Mo", "Mo", "Mo", "Mo", "Mo", "Ge", "Ge", "Ge", "Ge", "Ge", "Ge", "Mo", "Mo", "Mo", "Mo", "Mo", "Mo", "Mo", "Mo", "Mo", "Mo", "Mo", "Mo", "Mo", "Mo", "Mo", "Mo", "Mo", "Mo", "Ge", "Ge", "Ge", "Ge", "Ge", "Ge"], "cartesian_positions_angstrom": [[1.121, 7.708, -18.319], [7.13, 11.91, -18.275], [7.288, 8.847, -18.334], [4.394, 0.481, -18.249], [1.335, 4.653, -18.256], [4.147, 3.484, -18.217], [5.722, 6.164, -17.537], [4.228, 8.285, -17.493], [8.795, 2.084, -17.474], [7.196, 4.095, -17.479], [2.811, 10.392, -17.421], [1.278, 12.585, -17.356], [8.649, 6.672, -16.636], [2.843, 5.728, -16.621], [8.818, 9.853, -16.567], [5.742, 10.804, -16.514], [5.964, 1.782, -16.461], [2.508, 2.426, -16.448], [7.928, 0.103, -15.997], [6.422, 8.192, -15.952], [1.949, 8.143, -15.906], [3.8, 12.65, -15.873], [0.491, 4.17, -15.856], [4.915, 4.159, -15.84], [1.658, 11.086, -15.244], [7.412, 10.789, -14.561], [4.431, 5.702, -13.689], [0.129, 5.733, -13.628], [2.174, 1.958, -13.566], [6.544, 1.885, -13.571], [6.765, 7.408, -13.384], [2.326, 7.645, -13.296], [4.342, 0.141, -13.185], [8.893, 0.372, -13.085], [6.832, 9.565, -11.454], [2.272, 9.664, -11.282], [4.561, 11.031, -11.247], [0.027, 11.12, -11.206], [6.626, 3.413, -11.173], [8.927, 4.746, -11.125], [4.406, 4.814, -11.108], [2.195, 3.372, -11.131], [6.737, 7.991, -9.061], [2.209, 7.966, -9.006], [6.757, 1.565, -9.036], [2.267, 1.53, -9.005], [4.533, 12.5, -8.979], [8.958, 6.276, -8.932], [0.001, 12.519, -8.915], [4.482, 6.321, -8.908], [8.986, 11.047, -6.706], [6.735, 9.59, -6.753], [9.0, 4.734, -6.743], [6.748, 3.258, -6.77], [4.496, 11.059, -6.73], [2.244, 9.607, -6.736], [4.503, 4.744, -6.742], [2.256, 3.263, -6.768], [9.002, 12.537, -4.5], [6.751, 7.905, -4.5], [9.002, 6.213, -4.5], [6.751, 1.58, -4.5], [4.501, 12.537, -4.5], [2.25, 7.905, -4.5], [4.501, 6.213, -4.5], [2.25, 1.58, -4.5], [9.002, 11.068, -2.25], [6.751, 9.598, -2.25], [9.002, 4.744, -2.25], [6.751, 3.273, -2.25], [4.501, 11.068, -2.25], [2.25, 9.598, -2.25], [4.501, 4.744, -2.25], [2.25, 3.273, -2.25], [9.002, 12.537, 0.0], [6.751, 7.905, 0.0], [9.002, 6.213, 0.0], [6.751, 1.58, 0.0], [4.501, 12.537, 0.0], [2.25, 7.905, 0.0], [4.501, 6.213, 0.0], [2.25, 1.58, 0.0], [9.002, 11.068, 2.25], [6.751, 9.598, 2.25], [9.002, 4.744, 2.25], [6.751, 3.273, 2.25], [4.501, 11.068, 2.25], [2.25, 9.598, 2.25], [4.501, 4.744, 2.25], [2.25, 3.273, 2.25], [9.002, 12.537, 4.5], [6.751, 7.905, 4.5], [9.002, 6.213, 4.5], [6.751, 1.58, 4.5], [4.501, 12.537, 4.5], [2.25, 7.905, 4.5], [4.501, 6.213, 4.5], [2.25, 1.58, 4.5], [9.001, 11.051, 6.735], [6.748, 9.579, 6.773], [8.991, 4.752, 6.734], [6.751, 3.289, 6.734], [4.496, 11.059, 6.735], [2.25, 9.574, 6.775], [4.496, 4.732, 6.72], [2.234, 3.293, 6.731], [4.47, 12.649, 8.887], [8.973, 12.593, 8.922], [4.532, 6.181, 8.963], [8.991, 6.188, 8.992], [2.262, 7.846, 9.013], [6.742, 1.647, 9.009], [6.754, 7.894, 9.04], [2.204, 1.655, 9.006], [8.956, 11.063, 11.108], [2.236, 9.702, 11.13], [4.431, 11.164, 11.094], [6.643, 9.748, 11.177], [4.557, 4.688, 11.212], [2.244, 3.361, 11.279], [8.996, 4.798, 11.298], [6.827, 3.227, 11.365], [4.357, 6.445, 13.151], [2.389, 1.304, 13.269], [8.882, 6.609, 13.293], [6.861, 1.139, 13.342], [6.534, 8.207, 13.538], [2.194, 8.257, 13.529], [0.192, 12.048, 13.597], [4.547, 12.075, 13.663], [1.6, 4.778, 15.164], [5.007, 10.474, 15.777], [0.528, 10.454, 15.806], [3.87, 6.275, 15.822], [7.929, 6.16, 15.812], [6.55, 2.036, 15.85], [2.062, 1.845, 15.854], [2.545, 8.727, 16.368], [6.036, 8.094, 16.414], [2.905, 12.037, 16.529], [8.921, 3.481, 16.612], [5.815, 4.534, 16.525], [8.696, 0.364, 16.569], [1.365, 6.268, 17.305], [2.851, 4.055, 17.354], [8.809, 8.302, 17.37], [7.269, 10.417, 17.394], [4.325, 1.974, 17.415], [5.832, 12.534, 17.439], [4.214, 9.82, 18.134], [1.4, 10.979, 18.178], [1.204, 1.373, 18.246], [4.433, 6.864, 18.192], [7.217, 5.606, 18.214], [7.367, 2.539, 18.282], [3.545, 12.496, 19.03], [6.548, 8.308, 19.033], [0.57, 4.131, 19.018], [8.071, 12.482, 19.05], [2.094, 8.327, 19.002], [5.041, 4.123, 19.015], [5.791, 10.938, 19.853], [8.841, 6.758, 19.836], [2.828, 2.504, 19.875], [5.779, 1.457, 19.877], [8.786, 9.867, 19.842], [2.806, 5.671, 19.803], [4.3, 8.308, 20.712], [7.313, 4.086, 20.73], [1.302, 12.526, 20.734], [2.81, 10.408, 20.709], [5.82, 6.192, 20.716], [8.812, 1.981, 20.72], [7.285, 11.999, 21.557], [1.291, 7.77, 21.531], [4.29, 3.542, 21.547], [4.305, 0.411, 21.551], [7.306, 8.84, 21.534], [1.327, 4.623, 21.528], [0.543, 10.409, 22.367], [3.546, 6.186, 22.355], [6.568, 1.985, 22.408], [5.061, 10.419, 22.382], [8.061, 6.195, 22.375], [2.032, 1.978, 22.41], [2.815, 8.833, 23.213], [5.812, 4.632, 23.246], [8.815, 0.409, 23.266], [2.784, 11.975, 23.237], [5.778, 7.765, 23.228], [8.805, 3.568, 23.243], [1.305, 6.19, 24.055], [4.304, 1.974, 24.055], [7.317, 10.424, 24.058], [8.783, 8.294, 24.038], [2.807, 4.088, 24.053], [5.818, 12.524, 24.061], [4.286, 9.885, 24.898], [7.294, 5.661, 24.918], [1.308, 1.454, 24.976], [1.309, 10.939, 24.894], [4.28, 6.713, 24.896], [7.333, 2.544, 24.938], [6.559, 8.284, 25.731], [0.631, 4.091, 25.774], [3.554, 12.533, 25.746], [2.022, 8.288, 25.723], [5.048, 4.083, 25.753], [8.057, 12.567, 25.802]]}}], "notes_on_the_results": {"notes": ["at electron barriers under 0.14 eV the Fermi level is inside r²SCAN's own conduction band, whose electrons may hold the barrier up", "the search could add or remove atoms at the chemical potentials given, as if from a reservoir, and the interface energy includes what that gained; had the two crystals been their only source, with pure elements left over or the alloy's proportions shifted, the same cells would give 1.83 J/m², or less if those elements reacted in turn"]}, "run_times": ["structure search with the learned potential PET-MAD (209 atoms): 981 s on 16 vCPUs (AMD EPYC).", "r²SCAN relaxation in our DFT code (209 atoms): 629 s on 60 vCPUs (AMD EPYC).", "r²SCAN single point in our DFT code (209 atoms): 1,674 s on 60 vCPUs (Intel Xeon)."]}